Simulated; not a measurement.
{"formula": "Na2AgBiBr6", "space_group": "R3", "property": "band gap", "method": {"name": "HSE06, without phonons or spin–orbit coupling, but for the values that name the coupling", "program": "dft", "known_error": "In our tests on 56 compounds of Tl, Pb or Bi, HSE06 without spin–orbit coupling missed the measured gap by 0.5 eV on average, and was usually too wide."}, "notes": ["HSE06's band edges were sought on its k-mesh, at points where the ground state's bands lie at or near their edges, and where its own levels pointed to a narrower gap. So a place that symmetry doesn't fix is usually taken from those bands, and is only rough.", "The change that spin–orbit coupling makes to the gap is from HSE06 made self-consistent with it.", "In our tests on 16 gaps under 4 eV, HSE06 with the coupling was 0.2 eV narrower than measured on average, and it can be 1 eV narrower in an ionic crystal.", "Coordinates of k are in the reciprocal axes of the conventional cell."], "values": {"band_gap_eV": 3.27, "gap_type": "indirect", "valence_top_at": "zone-boundary point k = (0, 0.5, 1)", "conduction_bottom_at": "zone-boundary point k = (0.5, 0, 0.5)", "least_direct_gap_eV": 3.77, "least_direct_gap_at": "near k = (0.62, −0.31, 0.66)", "band_gap_with_spin_orbit_eV": 2.56, "least_direct_gap_with_spin_orbit_eV": 2.77}, "structure": {"cell": {"a": 7.255, "c": 19.633}, "sites": [["Na", "3a", 0, 0, 0], ["Na", "3a", 0, 0, 0.4941], ["Ag", "3a", 0, 0, 0.1945], ["Bi", "3a", 0, 0, 0.6874], ["Br", "9b", 0.0253, 0.6746, 0.2624], ["Br", "9b", 0.0343, 0.3482, 0.7654]], "relaxed_in": "r²SCAN+rVV10", "starting_structure": "a calculated one from the Alexandria database"}, "ground_state": {"method": "r²SCAN+rVV10", "program": "dft", "energy_above_hull_meV_per_atom": 15, "band_gap_eV": 2.66, "band_gap_with_spin_orbit_eV": 2.01, "magnetic_order": "none"}, "run_times": {"this_property": ["HSE06 single point with band energies, 2 runs (10 atoms, bands at 3 k-points): 15 s (16 k-points) and 20 s (50 k-points) on 16 vCPUs (AMD EPYC).", "HSE06+SOC single point with band energies (10 atoms, 16 k-points, bands at 3 k-points): 5.5 min on 16 vCPUs (Intel Xeon).", "Together these used 97 vCPU-minutes."]}}